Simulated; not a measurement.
{"formula": "Y5As4Te", "space_group": "C2/m", "property": "optical response and colour of a metal", "method": {"name": "r²SCAN+rVV10", "program": "our DFT code", "known_error": "In our tests on 21 metals, its reflectance near 633 nm missed the measured one by 4 percentage points in the median, but by 19 to 28 in copper, TiN and AuAl₂, and in an earlier test by 38 in VN."}, "notes": ["The spectrum is that of independent particles, without local fields or spin–orbit coupling. The free electrons' damping isn't calculated, but taken as 0.1 eV. The transitions between bands are smeared by 0.1 eV, and their lifetimes, which would smooth peaks and dips, are left out.", "A reflectance is a flat surface's at normal incidence, and the colour is that of its mirror reflection in daylight. They and ε are means over polarisations. The film is free-standing and has that mean ε, and the sunlight is AM1.5G. The sphere is far smaller than the wavelength, and a value for a range is a mean over photon energy.", "The lowest plasmon is taken as the first energy at which ε₁ rises through zero with an ε₂ under 2, or under 5 if that zero is sharp. The strongest peak of energy loss can lie far higher."], "values": {"unscreened_plasma_energy_of_free_electrons_eV": 3.34, "least_unscreened_plasma_energy_over_polarisations_eV": 3.14, "polarisation_of_plasmon_and_onset": "in the direction in which the crystal conducts best", "lowest_plasmon_eV": 1.04, "interband_onset_eV": null, "width_of_clear_window_above_plasmon_eV": 0.45, "reflectance_percent": {"450 nm": 36, "550 nm": 35, "633 nm": 32, "650 nm": 32}, "permittivity_at_633_nm": {"ε1": 10, "ε2": 6.1}, "interband_ε2": {"0.5 eV": 2.3, "0.75 eV": 0.71, "1 eV": 0.32, "1.25 eV": 0.32, "1.5 eV": 1.0, "2 eV": 6.0, "3 eV": 9.8, "5 eV": 9.6}, "colour_CIELAB": {"L*": 65, "a*": -3, "b*": -2, "C*": 3}, "sunlight_absorbed_by_an_opaque_piece_percent": 64, "daylight_through_a_10_nm_film_percent": 43, "width_of_hyperbolic_range_eV": 0.0, "absorption_of_a_small_sphere_in_water_um2_per_um3": {"400 to 700 nm": 9.7, "700 to 1350 nm": 6.9}, "mean_interband_ε2_from_800_to_2500_nm": 0.68}, "structure": {"cell": {"a": 13.782, "b": 4.142, "c": 10.188, "beta": 119.62}, "sites": [["Y", "2a", 0, 0, 0], ["Y", "4i", 0.2064, 0, 0.8146], ["Y", "4i", 0.3908, 0, 0.6106], ["As", "4i", 0.2038, 0, 0.2976], ["As", "4i", 0.4032, 0, 0.1037], ["Te", "2c", 0, 0, 0.5]], "relaxed_in": "r²SCAN+rVV10", "starting_structure": "a guess, made by putting other elements into another crystal's structure, and relaxing or resizing it with learned potentials"}, "ground_state": {"method": "r²SCAN+rVV10", "program": "our DFT code", "energy_above_hull_meV_per_atom": 3, "magnetic_order": "none"}, "notes_on_the_results": {"notes": ["The free electrons' plasma energy is 3.34 eV (3.5 along b, 3.4 at 19° from a and 3.1 at 11° from c). The plasmon is given for light polarised in the direction in which the crystal conducts best. With the transitions between bands, the lowest plasmon lies at 1.04 eV, where that polarisation's ε₁ rises through zero and ε₂, with the free electrons' part, is 1.5.", "Up to 8 eV, the mean ε₂ of the transitions between bands has a local peak of 10 at 2.9 eV. For light polarised in the direction in which the crystal conducts best, the ε₂ of the transitions between bands is already over 1 at 0.3 eV, the lowest energy that is looked at, so no onset is given. But it falls under 1 higher up. Counting only energies below 5 eV, it stays there longest from 0.51 eV, and that stretch ends at 1.48 eV. It stays under 1 from the plasmon up to 1.48 eV, which is a clear window of 0.45 eV.", "Between 0.5 and 5 eV, a small sphere of it in water absorbs with its most prominent peak at 0.93 eV, where its cross-section for each volume is 56 μm² per μm³ and ε is −3.3 + 1.5i for the polarisation that absorbs most. The sphere's plasmon needs ε₁ near −3.5 and a small ε₂.", "From 5.78 eV to 5.92 eV, ε₁ is negative for one polarisation and positive for another. But to count as hyperbolic it has to be larger in size than ε₂ in both, and no such range is 0.05 eV wide. Within that stretch it comes nearest at 5.86 eV, where ε is −0.34 + 8.9i at 29° from a and 0.34 + 9.3i along b.", "The remaining notes are on the crystal's structure and ground state.", "An estimate puts this formula's other structure higher. It rests on a stored DFT result in VASP's r²SCAN, shifted by a fit to the scale of our DFT code's r²SCAN+rVV10. Only the shift depends on a structure that a learned potential relaxed."]}, "run_times": {"this_property": ["Our DFT code, r²SCAN+rVV10 single point with independent-particle optics (10 atoms, 288 k-points, 162 bands, k·p interpolation between the k-points): 67 s on 16 vCPUs (AMD EPYC)."]}}